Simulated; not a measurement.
{"formula": "BaGa2Al2", "space_group": "I4/mmm", "property": "plasma frequency and Fermi velocity", "method": {"name": "r²SCAN", "program": "The DFT code and BoltzTraP2 26.3.1", "known_error": "In our tests on 28 metals, its plasma frequencies missed the measured ones by 13% in the median and were mostly too high, most of all in the magnets Fe and FeSn, at 1.7 and 2.6 times the measured."}, "notes": ["The sums over the Fermi surface are at 300 K, without spin–orbit coupling. The plasma frequency is Drude's, unscreened. All electrons are taken to have one mean free path λ, which isn't calculated. Correlations that make electrons heavier are left out."], "caution": "Some of these results are doubtful; see the notes after them.", "values": {"plasma_frequency_eV": 4.84, "rms_fermi_velocity_1e5_m_per_s": 8.2, "resistivity_times_mean_free_path_1e-16_ohm_m2": 18.5, "lowest_plasma_frequency_eV": 3.46, "highest_plasma_frequency_eV": 5.4, "resistivity_times_mean_free_path_along_best_axis_1e-16_ohm_m2": 15.5, "resistivity_times_mean_free_path_along_worst_axis_1e-16_ohm_m2": 30.3}, "structure": {"cell": {"a": 4.607, "c": 10.885}, "sites": [["Ba", "2a", 0, 0, 0], ["Ga", "4d", 0, 0.5, 0.25], ["Al", "4e", 0, 0, 0.3759]], "relaxed_in": "r²SCAN", "starting_structure": "a calculated one from the Alexandria database"}, "ground_state": {"method": "r²SCAN", "program": "dft", "energy_above_hull_meV_per_atom": 42, "magnetic_order": "none"}, "notes_on_the_results": {"notes": ["The plasma frequency is 5.40 eV in the ab plane and 3.46 along c, with a root mean square of 4.84. On their own k-mesh, these sums have 0.31 states per eV and atom at the Fermi level.", "The resistivity times λ is 15.5 × 10⁻¹⁶ Ω m² in the ab plane and 30.3 along c, with a harmonic mean of 18.5.", "A check of the slopes at some points suggests that the interpolation makes the plasma frequency about 4% too low.", "The remaining notes are on the crystal's structure and ground state.", "The crystal lies 42 meV per atom above another structure of this formula, one from the Materials Project in space group I4/mmm too but with its atoms arranged differently."]}, "run_times": {"this_property": ["r²SCAN single point with band energies, 7 runs (5 atoms, 400 k-points): from 6 s (bands at 66 k-points) to 10 s (bands at 320 k-points) on 4 vCPUs (AMD EPYC), summing to 59 s.", "r²SCAN single point with band energies, 6 runs (5 atoms, 400 k-points): from 6 s (bands at 399 k-points) to 20 s (bands at 2,767 k-points) on 16 vCPUs (AMD EPYC), summing to 88 s.", "BoltzTraP2, band interpolation and Boltzmann transport, 5 runs (5 atoms): from 9 s (3 bands, 66 irreducible k-points) to 61 s (5 bands, 2,767 irreducible k-points) on 4 vCPUs (Intel Xeon), summing to 1.8 min.", "BoltzTraP2, band interpolation and Boltzmann transport (5 atoms, 5 bands, 8,395 irreducible k-points): 6.3 min on 32 vCPUs (AMD EPYC).", "Together these used 3.9 vCPU-hours."]}}